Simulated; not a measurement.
{"formula": "Ba5Ca6", "space_group": "Immm", "property": "magnetic ground state among collinear orders", "method": {"name": "r²SCAN", "program": "dft", "known_error": "On metals with no moment on V to Ni or in an f shell in our tests, it told rightly whether a magnet has a net moment or is an antiferromagnet in 4 of 7, gave moments to 7 of 18 that have no magnetic order, and made weak magnets' moments several times too large. Its competing phases and elements may have used any of our builds. Put on one zero, their energies agreed within 0.13 meV per atom in nine of ten, but about one magnetic run in fifty ended in another state."}, "notes": ["The moments are spins alone, and a site's is that within a sphere whose radius is about 0.4 of its atom's shortest bond.", "A label such as Ba1 counts that element's sites, in the structure's order."], "caution": "Some of these results are doubtful; see the notes after them.", "structure": {"cell": {"a": 6.659, "b": 10.012, "c": 18.098}, "sites": [["Ba", "2a", 0, 0, 0], ["Ba", "4i", 0, 0, 0.2885], ["Ba", "4j", 0.5, 0, 0.1508], ["Ca", "4h", 0, 0.1862, 0.5], ["Ca", "8l", 0, 0.3158, 0.12]], "relaxed_in": "r²SCAN", "starting_structure": "a calculated one from the Alexandria database"}, "values": {"magnetic_order": "ferrimagnetic", "kind_of_order_is_decided_in_this_method": true, "net_moment_μB_per_formula_unit": 0.08, "magnetisation_T": 0.002, "site_moments_μB": {"Ba1": 0.07, "Ba2": -0.04, "Ba3": 0.09, "Ca1": -0.07}, "spin_polarisation_at_fermi_level_percent": -7, "list_of_orders": [{"order": "weak moments", "energy_meV_per_magnetic_atom": 0}, {"order": "spins opposed in all of the Ba1–Ba1 pairs at 6.66 Å, none at 10.01 Å and half at 10.86 Å (0.2 μB on Ba)", "energy_meV_per_magnetic_atom": 9.6}, {"order": "spins opposed in none of the Ba1–Ba1 pairs at 6.66 Å, none at 10.01 Å and all at 10.86 Å (0.2 μB on Ba)", "energy_meV_per_magnetic_atom": 22}, {"order": "spins opposed in all of the Ba1–Ba1 pairs at 6.66 Å, all at 10.01 Å and half at 10.86 Å (0.2 μB on Ba)", "energy_meV_per_magnetic_atom": 25}]}, "ground_state": {"method": "r²SCAN", "program": "dft", "energy_above_hull_meV_per_atom": 84}, "notes_on_the_results": {"notes": ["By their coarse meshes of k-points, the list's energies can be several meV off.", "The polarisation is averaged over about 0.1 eV, and is negative since it favours the minority spin.", "Spins are parallel out to 3.73 Å, and opposed in all of the Ba3–Ca1 pairs at 4.16 Å and in none of the Ba1–Ba3 pairs at 4.30 Å. DFT often gives a metal weak moments that the real one lacks, so this one's may not be real.", "This is the lowest state found from seven collinear starts. The list's distances and energies, per magnetic atom, are from rougher runs with fewer k-points, on the structure relaxed from parallel spins. With the two compared states relaxed and with the full k-points, the best other state whose large spins aren't parallel (spins opposed in all of the pairs at 6.66 Å, none at 10.01 Å and half at 10.86 Å) lies 6.0 meV per magnetic atom higher. The list leaves out the state without moments, which lies at +48. The atoms that count as magnetic here are 3/5 of the Ba and 1/3 of the Ca."]}}